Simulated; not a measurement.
{"step": "Rh(chd)* → Rh* + chd*", "abbreviations": {"chd": "1,3-cyclohexadiene, C6H8"}, "face": "Rh(111)", "about": "Part of a network of reactions for the thermal atomic layer deposition of Rh on itself. The slab was cut from the crystal at rev-vdW-DF2's lattice (a = 3.811 Å), and is 6.6 Å thick, with its lowest 50% of atoms held. In rev-vdW-DF2's tests of this slab with Cl, CO and an adatom, a finer k-mesh than the energies' moved an energy of adsorption by up to 0.01 eV (0.6%), a wider cell (where the site was the same) by 0.04 eV (2.1%), and more held layers by 0.06 eV (3.0%), where the percentages are of those energies' mean size. The clean slab has no moment in rev-vdW-DF2, but r²SCAN+rVV10 has a magnetic state that is 3 meV an atom lower, which isn't used.", "method": "Plane-wave PAW DFT in our DFT code. rev-vdW-DF2 made the structures and vibrations, from starts that learned potentials proposed, and r²SCAN+rVV10, optB88-vdW and RPBE are single points on those structures. optB88-vdW is close kin to rev-vdW-DF2, so their agreement shows little, and RPBE has no dispersion, so it binds large fragments too weakly. A star marks what is adsorbed. Each fragment is alone in its cell on a clean face, where a film that grows is crowded and rough. Energies are electronic, with no zero-point energy unless they say so. The slab is Rh64, with its lowest 32 atoms held, in a cell of 1.01 nm² by 25 Å, with a dipole correction. Its k-mesh is 2×2 shifted for structures and 3×3 shifted for energies, which are extrapolated from a Gaussian smearing of 0.2 eV. Each energy had a search for lower electronic states. rev-vdW-DF2's also tested for a magnet, and the other methods have spin only where it found one. Wavenumbers are with the slab held still, so by the reduced mass the stretch of a bond to one of its atoms is too low, by up to about half where that atom is much the lighter. Reactants and products are each at their lowest found, and apart, from runs that aren't among those timed here. Atoms count as bonded within 1.22 times the sum of their covalent radii plus 0.1 Å, and hollows of different stacking aren't told apart.", "search": "The learned potential PET-MAD began 32 scans, and refined the lowest, which it also tried at 24 other places. Another learned potential climbed from 32 copies of the lowest tops. DFT tried 2 of the lowest paths, and a lower one may exist. Moves between sites and conformers are taken to be faster than the step. One calculator jumped between all these structures, which is the likely cause of any warning on its trajectory's energy.", "known_errors": ["Against 15 barriers of small molecules on Ru, Rh, Ir and NiAl, derived from measurements (three are those of functionals that match molecular beams, one of them RPBE), the mean absolute error was 0.41 eV (46% of the mean size) in rev-vdW-DF2, 0.50 (55%) in r²SCAN+rVV10, 0.35 (39%) in optB88-vdW and 0.16 (18%) in RPBE. On average rev-vdW-DF2 put the 7 from the gas 0.56 eV (77%) too low, the 5 splittings on the surface 0.29 eV (31%) too low and the 3 recombinations 0.28 eV (22%) too high. In rev-vdW-DF2, 29 differences between them of over 0.2 eV (0.87 on average) were 58% off, and 86% had the right sign. So rev-vdW-DF2 missed our pass mark (0.2 eV and 25%, with differences under 50% off and 85% right in sign). RPBE met it. Trends between faces are barely tested. No measured case had a halogen, a precursor or a large ligand, or was on Mo or a silicide.", "In all 26 whole reactions that were checked against tabulated enthalpies (of metal halides, carbonyls and RuO₄), all four methods put the way from the gaseous precursor to the film too far uphill, by a mean 1.6 to 1.9 eV a molecule (47% to 57% of the mean size). Their spread doesn't show this error, and how it's shared among the steps is unknown.", "A random 162 steps were searched again on PET-MAD alone, about three times as hard and from another seed. In rev-vdW-DF2 its top was over 0.1 eV lower (about 14% of a typical barrier) in 24, and that much higher in 11. Only 10 of the lower ones were converged saddles that lead to the products, and those were at most 0.5 eV lower.", "As a test of the program alone, VASP made r²SCAN+rVV10 single points on the same structures for 1099 steps of smaller fragments without spin. Its barriers differed from our DFT code's by a mean 0.004 eV (0.6% of their mean size), and by at most 0.03."], "outcome": "The top is a saddle that was converged on DFT's forces, with a negative curvature along its mode. DFT relaxations from its two sides gave the structures before and after it. Those could stop at 0.05 eV/Å, so either may be a shelf and no true minimum. It's the highest point of a path of several stages, not all of which DFT followed. The reactants are still whole on both sides of this saddle, so it only changes how they're bound. A further search went on from there towards the products, and its top lies 0.26 eV lower in rev-vdW-DF2.", "top_above_the_reactants_eV": {"rev-vdW-DF2": 0.7, "r²SCAN+rVV10": 0.73, "optB88-vdW": 0.67, "RPBE": 1.0, "range": "0.33 eV, 43% of their mean size (0.06 eV without RPBE)"}, "reaction_energy_eV": {"rev-vdW-DF2": 0.13, "r²SCAN+rVV10": 0.04, "optB88-vdW": 0.18, "RPBE": 0.85, "range": "0.81 eV, 270% of their mean size (0.14 eV without RPBE)", "signs": "agree"}, "rates": {"about": "By transition-state theory, at kT/h over the highest in free energy of the top and the two sides, with no tunnelling, diffusion or count of equivalent paths. Where two fragments meet, a constant is per site, and is to be multiplied by both coverages. The adsorbate's atoms vibrate harmonically on a rigid slab, with imaginary modes and those under 50 cm⁻¹ raised to that, which understates the entropy of what is loosely bound.", "°C": [200, 300, 400], "forward": {"rev-vdW-DF2_zero_point_change_to_the_top_eV": -0.07, "rev-vdW-DF2_prefactor_over_the_top_at_300_°C_per_s": "2.1e+12", "log10_rate_constant_per_s": {"rev-vdW-DF2": [5.6, 6.8, 7.6], "r²SCAN+rVV10": [5.3, 6.5, 7.4], "optB88-vdW": [5.9, 7.1, 7.9], "RPBE": [2.4, 4.2, 5.4], "range": [3.5, 2.9, 2.5], "range_without_RPBE": [0.6, 0.6, 0.5]}}, "backward": {"rev-vdW-DF2_zero_point_change_to_the_top_eV": -0.01, "rev-vdW-DF2_prefactor_over_the_top_at_300_°C_per_s": "4.2e+13", "log10_rate_constant_per_s": {"rev-vdW-DF2": [7.5, 8.6, 9.4], "r²SCAN+rVV10": [6.2, 7.6, 8.5], "optB88-vdW": [8.4, 9.4, 10.0], "RPBE": [12.0, 12.3, 12.6], "range": [5.8, 4.7, 4.1], "range_without_RPBE": [2.2, 1.8, 1.5]}}}, "in_rev-vdW-DF2": {"apart": {"Rh(chd)*": "Rh to 3 Rh", "Rh*": "Rh to 3 Rh", "chd*": "C to 1 Rh (×4)"}, "along_the_path": {"before": {"eV_against_the_top_on_the_structures_mesh": -0.66, "parting_Rh1–C2_Å": 2.13, "bonded": "Rh to 3 Rh"}, "top": {"eV_against_the_top_on_the_structures_mesh": 0.0, "parting_Rh1–C2_Å": 2.09, "bonded": "Rh to 3 Rh"}, "after": {"eV_against_the_top_on_the_structures_mesh": -0.29, "parting_Rh1–C2_Å": 2.08, "bonded": "Rh to 3 Rh; C to 1 Rh"}}, "at_the_top": {"bonds_to_the_slab_Å": {"Rh1–Rh(s)": [2.43, 2.51, 2.71]}, "own_bonds_Å": {"Rh1–C2": 2.09, "Rh1–C4": 2.38, "C2–C4": 1.45, "C4–C6": 1.4, "C6–C8": 1.5, "C8–C11": 1.53, "Rh1–C14": 2.19, "C2–C14": 1.42, "C11–C14": 1.51}, "bader_charge_e": 0.18, "bader_charges_e": {"Rh1": 0.16, "C2": -0.11, "C4": -0.06, "C6": -0.06, "C8": 0.04, "C11": 0.03, "C14": -0.08}, "work_function_eV": {"clean": 5.43, "with_it": 4.3}, "d_band_centre_of_the_bonded_atoms_when_clean_eV": -1.77, "largest_move_of_a_slab_atom_Å": 0.12, "wavenumbers_cm-1": "58i 40 49 70 96 115 157 202 226 328 388 494 517 562 636 722 760 824 850 881 894 952 954 973 1044 1110 1113 1122 1203 1246 1295 1333 1369 1379 1388 1401 1453 2629 2857 2940 2951 3020 3055 3065 3074", "structure_Å": "Rh1 0.00 0.00 1.96; C2 0.72 -0.12 3.91; H3 -0.02 -0.58 4.57; C4 1.75 -0.91 3.28; H5 1.64 -2.00 3.22; C6 2.96 -0.33 2.90; H7 3.80 -0.96 2.59; C8 3.23 1.08 3.33; H9 3.54 1.04 4.40; H10 4.08 1.52 2.78; C11 1.99 1.98 3.22; H12 2.11 2.88 3.84; H13 1.92 2.38 2.17; C14 0.71 1.27 3.60; H15 -0.10 1.89 4.00; Rh(s) 1.28 -0.48 -0.06; Rh(s) -0.18 1.91 0.04; Rh(s) -1.57 -0.45 0.05"}}, "run_times": ["a search for a fragment's poses with the learned potential PET-MAD (79 atoms): 431 s on 16 vCPUs (AMD EPYC).", "a search for a step's saddles with the learned potential PET-MAD, 2 runs (79 atoms): 1,761 to 2,584 s each on 16 vCPUs (AMD EPYC).", "rev-vdW-DF2 search for a saddle and its ends in our DFT code, with the learned potential PET-MAD choosing the steps, 2 runs (79 atoms): 552 to 1,421 s each on 16 vCPUs (AMD EPYC, Intel Xeon).", "rev-vdW-DF2 relaxation of a slab in our DFT code (64 atoms): 27 s on 16 vCPUs (AMD EPYC).", "rev-vdW-DF2 single point on a slab in our DFT code, with a search for lower electronic states, 3 runs (64 to 79 atoms): 18 to 311 s each on 16 vCPUs (AMD EPYC).", "r²SCAN+rVV10 single point on a slab in our DFT code, with a search for lower electronic states, 2 runs (64 to 79 atoms): 101 to 232 s each on 16 vCPUs (AMD EPYC, Intel Xeon).", "optB88-vdW single point on a slab in our DFT code, with a search for lower electronic states, 2 runs (64 to 79 atoms): 40 to 116 s each on 16 vCPUs (AMD EPYC, Intel Xeon).", "RPBE single point on a slab in our DFT code, with a search for lower electronic states, 2 runs (64 to 79 atoms): 29 to 87 s each on 16 vCPUs (AMD EPYC, Intel Xeon).", "searches for saddles and their ends with a learned potential, and not DFT (79 atoms): 7 s on one shared H100.", "rev-vdW-DF2 force constants of an adsorbate by finite differences in our DFT code, 3 runs (79 atoms): 449 to 633 s each on 16 vCPUs (AMD EPYC)."]}